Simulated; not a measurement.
{"formula": "MgIr4Zn2Sn", "space_group": "P4/mmm", "property": "Mössbauer parameters", "of": {"nucleus": "193Ir"}, "method": {"name": "r²SCAN", "program": "dft", "known_error": "These runs use's own PAW data, which differ from the ground state's."}, "notes": ["Spin–orbit coupling is left out, which can move the gradients at and beside Ir and Sn. In our tests it moved some heavy elements' by next to nothing, and Bi's in Bi₂Se₃ by over half."], "values": {"sites": {"Ir": {"isomer_shift_mm_per_s": -1.14, "quadrupole_splitting_mm_per_s": 0.45, "Vzz_1e21_V_per_m2": 2.83, "asymmetry": 0.39, "Vzz_axis": "at right angles to c"}}}, "structure": {"cell": {"a": 4.363, "c": 6.14}, "sites": [["Mg", "1a", 0, 0, 0], ["Ir", "4i", 0, 0.5, 0.2481], ["Zn", "1b", 0, 0, 0.5], ["Zn", "1c", 0.5, 0.5, 0], ["Sn", "1d", 0.5, 0.5, 0.5]], "relaxed_in": "r²SCAN", "starting_structure": "a calculated one from the Open Quantum Materials Database"}, "ground_state": {"method": "r²SCAN", "program": "dft", "energy_above_hull_meV_per_atom": 31, "magnetic_order": "none"}, "notes_on_the_results": {"notes": ["The parameters are for atoms at rest. Velocities are for the γ ray of 73 keV. The splitting has the sign of eQVzz, for the ground level's tabulated quadrupole moment Q of +751 mb (Stone, IAEA, INDC(NDS)-0833, 2021).", "At Ir, a coarser mesh of k-points changes the quadrupole splitting by 0.03 mm/s.", "By Löwdin's projections in the DFT code, Ir's d orbitals hold 8.43 electrons, and dxy + dx²−y² − (dxz + dyz)/2 − dz² is +0.09, with z along the axis of Vzz. These counts move charge from anions to cations, so they compare only between sites with like neighbours, and to about 0.03 electron. A positive imbalance makes Vzz more positive, but uneven p orbitals, which aren't counted, often outweigh it.", "The isomer shift is against Ir metal, from the density at the nucleus by a straight line that is fitted to the measured shifts of 7 sites. So few sites make the known error itself unsure, and five of them are complex ions, which we calculated in salts of our own choice."]}, "run_times": {"this_property": ["r²SCAN single point with electric field gradients (8 atoms, 3,380 k-points): 88 s on 4 vCPUs (Intel Xeon).", "r²SCAN single point with electric field gradients on a coarser k-mesh as a check (8 atoms, 1,694 k-points): 71 s on 4 vCPUs (Intel Xeon).", "r²SCAN single point (8 atoms, 720 k-points): 20 s on 4 vCPUs (AMD EPYC).", "Together these used 12 vCPU-minutes."]}}